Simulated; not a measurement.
{"formula": "Co2Al5", "space_group": "P6_3/mmc", "property": "relaxed structure and ground state", "method": {"name": "revPBE+D3", "program": "dft", "in_general": "The crystal is relaxed with density functional theory in a plane-wave PAW code, using revPBE+D3, with spin. That is revPBE, a GGA functional, with the D3(BJ) correction for dispersion forces. DFT starts from a learned potential's guess (PET-MAD or PET-OMat) where that lies near the starting structure, and from the starting structure too where the guess goes far. A few collinear magnetic orders are tried wherever a moment survives, and the relaxation keeps the starting symmetry unless such an order lowers it. All this is at 0 K, for perfectly ordered crystals, without zero-point energy, spin–orbit coupling or a Hubbard U."}, "values": {"volume_Å3_per_atom": 13.11, "density_g_per_cm3": 4.57, "formation_energy_eV_per_atom": -0.475, "band_gap_eV": 0.0, "magnetic_order": "none"}, "structure": {"cell": {"a": 7.536, "c": 7.466}, "sites": [["Co", "2c", "1/3", "2/3", 0.25], ["Co", "6h", 0.8737, 0.7474, 0.25], ["Al", "2a", 0, 0, 0], ["Al", "6h", 0.5333, 0.0666, 0.25], ["Al", "12k", 0.1952, 0.3904, 0.0583]], "relaxed_in": "revPBE+D3", "starting_structure": "a measured one from the Crystallography Open Database", "before_relaxation": {"space_group": "P6_3/mmc", "cell": {"a": 7.656, "c": 7.539}, "sites": [["Co", "2c", "1/3", "2/3", 0.25], ["Co", "6h", 0.872, 0.744, 0.25], ["Al", "2a", 0, 0, 0], ["Al", "6h", 0.533, 0.066, 0.25], ["Al", "12k", 0.196, 0.392, 0.061]]}}, "measured": ["Measured at an unlisted temperature: a = 7.656 Å and c = 7.539 Å (Bradley and Cheng, Zeitschrift für Kristallographie, 1938; COD 1010445). Cells that old were often given in kX units, and so may be 0.2% too short. The relaxed volume is 4.0% smaller. In the measured cell, the relaxed fractional coordinates put every atom within 0.03 Å of its measured place."], "notes_on_the_results": {"notes": ["Relaxed Co₂Al₅: space group P6_3/mmc, 28 atoms in the primitive cell, 13.11 Å³ per atom, 4.57 g/cm³", "Neighbours: Co1 has 9 Al (6 at 2.30 and 3 at 2.61 Å). Co2 has 10 Al at 2.37 to 2.66 Å and 2 Co at 2.86 Å [icosahedron]. Al1 has 6 Co at 2.49 Å and 6 Al at 2.58 Å [icosahedron]. Al2 has 3 Co (2 at 2.37 and 1 at 2.61 Å) and 10 Al (4 at 2.72, 4 at 2.91 and 2 at 3.02 Å). Al3 has 4 Co (1 at 2.30, 1 at 2.47 and 2 at 2.66 Å) and 8 Al at 2.58 to 2.91 Å.", "Formation energy: −0.475 eV per atom, from ferromagnetic hcp Co (space group P6_3/mmc) and fcc Al (space group Fm-3m).", "Magnetism: no moments. No lower state came from starting with parallel or opposed spins.", "Band gap (revPBE+D3): none, so it is a metal. The density of states at the Fermi level, averaged over about 0.1 eV, is 0.13 per eV per atom."]}, "run_times": {"this_calculation": ["The learned potential PET-OMat, first guess at the structure, which DFT may not use (28 atoms): 12 s on 4 vCPUs (AMD EPYC).", "revPBE+D3 single point, 7 runs (28 atoms): from 9 s (3×3×3 k-mesh, spin-polarised) to 70 s (5×5×5 k-mesh, spin-polarised, light settings) on 4 vCPUs, summing to 4.9 min.", "revPBE+D3 single point, 4 runs (spin-polarised, light settings): from 8 s (28 atoms, 5×5×5 k-mesh) to 41 s (56 atoms, 90 k-points) on 16 vCPUs (AMD EPYC), summing to 1.8 min.", "revPBE+D3 relaxation (28 atoms, 5×5×5 k-mesh, 6 steps): 8 s on 16 vCPUs (AMD EPYC).", "revPBE+D3 single point with band energies (28 atoms, 162 k-points, bands at 80 k-points): 30 s on 16 vCPUs (Intel Xeon).", "s-dftd3, D3 dispersion energies at several volumes (28 atoms): 1 s on 4 vCPUs (Intel Xeon).", "Together these used 59 vCPU-minutes."]}}